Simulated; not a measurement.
{"title": "an adsorbed RuO₂Cl taking Cl from the terrace, and leaving as RuO₂Cl₂, on Ru(10-10) with 1 Cl on the cell's terrace", "sort": "a metal adatom's uptake of a ligand, and its desorption", "process": "chemical etching, by neutral molecules or atoms in a vacuum, with no ions, light or solvent", "equation": "*RuO₂Cl + *Cl → RuO₂Cl₂(g)", "notation": "A star marks an atom or group that is bound to the metal, and (g) one molecule in the gas. The adatom is written with every ligand that touches it, whether or not that also touches the terrace.", "surface": "Ru(10-10), with one Ru adatom as *RuO₂Cl, and 1 further Cl on the terrace in each cell (1.1 per nm²). A learned potential relaxed 240 arrangements, and DFT 3 of the lowest that have just those ligands on the adatom, a further Cl near it and a whole terrace. The lowest that kept those ligands and the terrace in DFT is used, and another form may be lower.", "series": [{"series": "A metal's adatom takes a ligand from the terrace and desorbs (the element that it takes: Cl; the atoms of that element that it already has: 1; its other ligands, which are O atoms: 2; the atoms of that element on the cell's terrace: 1)", "what_changes": "the metal and its face", "here": "Ru on Ru(10-10)"}, {"series": "A metal's adatom takes a ligand from the terrace and desorbs (the metal and its face: Ru on Ru(10-10); the atoms of that element that it already has: 1; its other ligands, which are O atoms: 2; the atoms of that element on the cell's terrace: 1)", "what_changes": "the element that it takes", "here": "Cl"}, {"series": "A metal's adatom takes a ligand from the terrace and desorbs (the metal and its face: Ru on Ru(10-10); the element that it takes: Cl; its other ligands, which are O atoms: 2; the atoms of that element on the cell's terrace: 1)", "what_changes": "the atoms of that element that it already has", "here": 1}, {"series": "A metal's adatom takes a ligand from the terrace and desorbs (the metal and its face: Ru on Ru(10-10); the element that it takes: Cl; the atoms of that element that it already has: 1; the atoms of that element on the cell's terrace: 1)", "what_changes": "its other ligands, which are O atoms", "here": 2}, {"series": "A metal's adatom takes a ligand from the terrace and desorbs (the metal and its face: Ru on Ru(10-10); the element that it takes: Cl; the atoms of that element that it already has: 1; its other ligands, which are O atoms: 2)", "what_changes": "the atoms of that element on the cell's terrace", "here": 1}], "method": {"slab": "The slab was cut from the bulk crystal, with 8 atomic layers. The lowest 4 are held at the bulk's places. For this record DFT relaxed all but the 32 held atoms of the slab's 69 (Ru₆₅O₂Cl₂), in a periodic cell of 10.79 by 10.07 Å at 122° (0.92 nm²) that is 22.5 Å high.", "dft": "Plane-wave PAW DFT, with a cutoff of 540 eV (around which the plane waves fade out), a 3×3 mesh of k-points centred on Γ, Gaussian smearing of 0.2 eV and a dipole correction. Each gas is one molecule in a box, at the same cutoff. Structures were converged on r²SCAN+rVV10's own forces, to 0.03 eV/Å unless a doubt says otherwise, by our optimiser, in which a learned potential only chooses the next point. Each energy is then a single point with a search for lower electronic states, magnetic ones included.", "search": "Paths were searched with the potential PET-MAD (PET-MAD-S 1.6, learned from r²SCAN without spin), with D3(BJ) added. From 2 choices of reacting atoms it relaxed 95 poses with the bonds half made, tried to climb from 2 of them to saddles, and drove the bonds from 10 other starts, and found 12 paths, repeats included. The choices were of these sorts: with Cl pulled along the terrace; with Cl pulled off the terrace. 3 of the lowest paths were then tried in DFT. The record gives the lowest, preferring those without side reactions. Each saddle has a negative curvature in DFT, and was followed down on both sides. A lower path, or another reaction altogether, may exist. Beside those counts, a second search from 22 new starts, with another learned potential, offered DFT one further path. Lastly, a learned potential tried 254 hops, turns and uptakes, in search of a lower route, with any minima that the terrace's symmetry or an exchange of like atoms relates taken as one. That gave none that DFT confirmed as clearly lower.", "zero_point_terms": "They are harmonic, from the vibrations of 9 atoms at and around the reacting bonds, with all the others held.", "warnings": "The optimiser's points go through the program's interface for dynamics, which can warn of a trajectory's energy whenever the search jumps to an unrelated structure. A real change of electronic state at a given structure shows against its single point, and is then listed as a doubt."}, "known_errors": ["This sort of step hasn't been checked against measurements. In a related check of 14 measured bonds of H, O, Cl and I atoms to metals, r²SCAN+rVV10 overbound by a mean 12% (28% in the four with a halogen), where RPBE erred by 5%.", "In 25 such steps whose site and path were searched again, from other seeds and harder, the barrier moved by a mean 0.09 eV (16%). It fell by 0.1 to 0.2 eV in four, and rose by 0.1 to 0.5 eV in six. ", "Energies are electronic ones, extrapolated to no smearing, with no zero-point, thermal or entropy terms and no spin–orbit coupling. They hold for this slab and coverage, and the slab's size wasn't varied for this case.", "The adatom stands for one that a step edge, an ion or earlier etching has supplied, and the cost of making it isn't included. Real metals often etch through a thicker reacted layer, or as dimers and trimers, which weren't calculated."], "doubts": ["Some of these results are doubtful; see the notes after them."], "reacting_bonds": {"mechanism_searched": "The adatom binds one more Cl, which may also stay bound to the terrace. The path ends at the adsorbed RuO₂Cl₂, if that has a minimum, and the desorption is then given only as an energy.", "bonds_to_form": ["Ru65–Cl69"], "bonds_free_to_break_or_stay": ["Ru58–Cl69"]}, "outcome": "One saddle was found on the path. The step's largest rise is from the surface before the step to the products apart. At the path's end the new ligand is on 1 terrace atom.", "values": [{"quantity": "barrier", "definition": "The energy of the saddle less that of the surface before the step.", "eV": {"r²SCAN+rVV10": 0.55, "rev-vdW-DF2": 0.56, "RPBE": 0.53}, "agreement": "The slab's 2 methods with dispersion span 0.01 eV, or 2% of r²SCAN+rVV10's value.", "zero_point_term_to_add_eV": {"r²SCAN+rVV10": -0.01}}, {"quantity": "reverse barrier", "definition": "The energy of the saddle less that of the path's end.", "eV": {"r²SCAN+rVV10": 0.17, "rev-vdW-DF2": 0.17, "RPBE": 0.01}, "agreement": "The slab's 2 methods with dispersion span 0.00 eV, or 0% of r²SCAN+rVV10's value.", "zero_point_term_to_add_eV": {"r²SCAN+rVV10": -0.02}}, {"quantity": "largest rise", "definition": "Each method's own largest rise from one state to a later one, between the reactants and the products, among the states that it calculated. In r²SCAN+rVV10 it's from the surface before the step to the products apart.", "eV": {"r²SCAN+rVV10": 8.2, "rev-vdW-DF2": 7.67, "RPBE": 5.73}, "agreement": "The slab's 2 methods with dispersion span 0.53 eV, or 6% of r²SCAN+rVV10's value.", "zero_point_term_to_add_eV": {"r²SCAN+rVV10": 0.0}}, {"quantity": "reaction energy", "definition": "The energy of the products apart less that of the surface before the step. It's negative where the step releases energy. The surface after was relaxed from this path's end, and may not be in its lowest form.", "eV": {"r²SCAN+rVV10": 8.2, "rev-vdW-DF2": 7.67, "RPBE": 5.73}, "zero_point_term_to_add_eV": {"r²SCAN+rVV10": 0.0}}, {"quantity": "reaction energy before anything leaves", "definition": "The energy of the path's end less that of the surface before the step. The path's end may not be the adsorbed product's lowest form.", "eV": {"r²SCAN+rVV10": 0.38, "rev-vdW-DF2": 0.4, "RPBE": 0.52}, "zero_point_term_to_add_eV": {"r²SCAN+rVV10": 0.0}}, {"quantity": "desorption energy of what leaves", "definition": "The energy of the products apart less that of the path's end. It includes the surface's relaxation afterwards, and no barrier to it was searched for. The path's end may not be the adsorbed product's lowest form.", "eV": {"r²SCAN+rVV10": 7.81, "rev-vdW-DF2": 7.27, "RPBE": 5.22}, "zero_point_term_to_add_eV": {"r²SCAN+rVV10": -0.01}}, {"quantity": "reaction energy to the lowest adsorbed product found", "definition": "The energy of the lowest adsorbed product of a separate search, to which no path was calculated, less that of the surface before the step. In it the adatom is on 4 terrace atoms, and has O at 2.01 Å (on 2 terrace atoms), O at 2.01 Å (on 2 terrace atoms), Cl at 2.47 Å (on 2 terrace atoms) and Cl at 2.47 Å (on 2 terrace atoms).", "eV": {"r²SCAN+rVV10": 0.28, "rev-vdW-DF2": 0.33, "RPBE": 0.51}, "agreement": "The slab's 2 methods with dispersion agree on the sign, and span 0.05 eV, or 18% of r²SCAN+rVV10's value. RPBE, without dispersion, has the same sign as r²SCAN+rVV10."}, {"quantity": "desorption energy from the lowest adsorbed product found", "definition": "The energy of the products apart less that of this adsorbed product. No barrier to it was searched for.", "eV": {"r²SCAN+rVV10": 7.92, "rev-vdW-DF2": 7.34, "RPBE": 5.23}, "agreement": "The slab's 2 methods with dispersion agree on the sign, and span 0.58 eV, or 7% of r²SCAN+rVV10's value. RPBE, without dispersion, has the same sign as r²SCAN+rVV10."}], "rate_constants": {"about": "log₁₀ of rates in s⁻¹ over one saddle at one site, by harmonic transition-state theory. Each takes its method's energies, and r²SCAN+rVV10's quantum vibrations of the atoms that the zero-point terms cover, with those under 50 cm⁻¹ raised to that. The spread is that of the methods with dispersion. It isn't the whole error, since tunnelling, other paths, anharmonic motion and the other atoms' entropy are left out. None is given where a barrier is too low for the theory, or from a molecule that the method binds by under 3kT. They haven't been checked against measurements, and aren't rates of growth or etching.", "tables": [{"of": "From the surface before the step over the saddle. The products lie above this saddle, so the whole step can be far slower.", "rates": [{"celsius": 25, "log10_per_second": {"r²SCAN+rVV10": 3.4, "rev-vdW-DF2": 3.2, "RPBE": 3.8}, "spread_in_decades": 0.2}, {"celsius": 250, "log10_per_second": {"r²SCAN+rVV10": 7.4, "rev-vdW-DF2": 7.3, "RPBE": 7.6}, "spread_in_decades": 0.1}, {"celsius": 600, "log10_per_second": {"r²SCAN+rVV10": 9.5, "rev-vdW-DF2": 9.4, "RPBE": 9.6}, "spread_in_decades": 0.1}]}, {"of": "Backwards from the path's end over the saddle.", "rates": [{"celsius": 25, "log10_per_second": {"r²SCAN+rVV10": 10.3, "rev-vdW-DF2": 10.4, "RPBE": null}, "spread_in_decades": 0.1}, {"celsius": 250, "log10_per_second": {"r²SCAN+rVV10": 11.5, "rev-vdW-DF2": 11.6, "RPBE": null}, "spread_in_decades": 0.1}, {"celsius": 600, "log10_per_second": {"r²SCAN+rVV10": 12.2, "rev-vdW-DF2": 12.2, "RPBE": null}, "spread_in_decades": 0.0}]}]}, "notes": ["In rev-vdW-DF2 the atoms' moments differ much from r²SCAN+rVV10's in the surface before the step, the saddle, the path's end and the surface after the step.", "In RPBE the atoms' moments differ much from r²SCAN+rVV10's in the surface before the step, the saddle, the path's end and the surface after the step."], "states": {"about": "All of these are r²SCAN+rVV10's, unless a key names another method. An atom's number is its place in the cell, and a bonded neighbour is any atom within about 1.3 times the sum of the covalent radii, which at a saddle can be a mere contact. Energies count from the surface before the step, with any arriving gas far away. An imaginary wavenumber is from DFT's curvature along a direction that the optimiser's model gave, so its size is a lower limit. Atoms' moments are Hirshfeld's. Where a molecule has no bound empty level, its LUMO is a state of its box. A d band's centre is taken from 10 eV below the Fermi level to 5 eV above. The dipole is the whole cell's, and is positive where its positive end is on top.", "in_order": [{"state": "the surface before the step", "is": "a minimum", "energy_eV": 0.0, "lengths_Å": {"Ru65–Cl69": 4.72, "Ru58–Cl69": 2.38}, "bonded_neighbours_Å": {"Ru58": "Cl69 2.38, 8 Ru at 2.59 to 2.75", "Ru65": "O66 2.01, O67 2.06, Ru62 2.53, Ru49 2.53, Ru63 2.55, Ru55 2.58, Cl68 2.56", "Cl69": "Ru58 2.38, Ru60 2.39"}, "bader_charges_e": {"Ru58": 0.14, "Ru65": 0.69, "Cl69": -0.47}, "moments_muB": {"cell": 0.67, "Ru58": -0.52, "Ru65": 0.08, "Cl69": 0.0}, "work_function_eV": 5.37, "d_band_centres_from_the_fermi_level_eV": {"Ru58": -1.81, "Ru65": -1.52}, "cell's_moment_by_method_muB": {"r²SCAN+rVV10": 0.7, "rev-vdW-DF2": 0.0, "RPBE": 0.0}, "dipole_e_Å": -0.25}, {"state": "the path's start", "is": "a minimum", "energy_eV": 0.0, "lengths_Å": {"Ru65–Cl69": 4.76, "Ru58–Cl69": 2.38}}, {"state": "the saddle", "is": "a saddle", "energy_eV": 0.55, "lengths_Å": {"Ru65–Cl69": 3.3, "Ru58–Cl69": 3.57}, "angles_deg": {"Ru58–Cl69–Ru65": 123}, "imaginary_wavenumber_per_cm": 67, "bonded_neighbours_Å": {"Ru58": "8 Ru at 2.59 to 2.72", "Ru65": "O66 2.03, O67 2.06, Cl68 2.55, Ru49 2.55, Ru62 2.56, Ru63 2.57, Ru55 2.59", "Cl69": "Ru60 2.28"}, "bader_charges_e": {"Ru58": 0.02, "Ru65": 0.77, "Cl69": -0.49}, "moments_muB": {"cell": 0.7, "Ru58": -0.64, "Ru65": 0.83, "Cl69": 0.06}, "work_function_eV": 5.49, "dipole_e_Å": -0.31}, {"state": "the path's end", "is": "a minimum", "energy_eV": 0.38, "lengths_Å": {"Ru65–Cl69": 2.41, "Ru58–Cl69": 4.21}, "bonded_neighbours_Å": {"Ru58": "8 Ru at 2.58 to 2.71", "Ru65": "O67 2.07, O66 2.07, Cl69 2.41, Cl68 2.41, Ru63 2.60, Ru62 2.60, Ru49 2.63, Ru55 2.63", "Cl69": "Ru60 2.40, Ru65 2.41"}, "bader_charges_e": {"Ru58": -0.01, "Ru65": 0.82, "Cl69": -0.46}, "moments_muB": {"cell": 0.31, "Ru58": -0.67, "Ru65": 0.03, "Cl69": 0.02}, "work_function_eV": 5.25, "dipole_e_Å": -0.19}, {"state": "the surface after the step", "is": "a minimum", "bonded_neighbours_Å": {"Ru58": "8 Ru at 2.60 to 2.70"}, "bader_charges_e": {"Ru58": -0.05}, "moments_muB": {"cell": 0.0, "Ru58": -0.77}, "work_function_eV": 4.86, "cell's_moment_by_method_muB": {"r²SCAN+rVV10": 0.0, "rev-vdW-DF2": 0.0, "RPBE": 0.0}, "dipole_e_Å": 0.01}, {"state": "the leaving gas", "is": "a molecule of RuO₂Cl₂", "lengths_Å": {"Ru65–Cl69": 2.22}, "bonded_neighbours_Å": {"Ru65": "O66 1.67, O67 1.67, Cl69 2.22, Cl68 2.22", "Cl69": "Ru65 2.22"}, "bader_charges_e": {"Ru65": 1.86, "Cl69": -0.33}, "homo_lumo_gap_eV": {"r²SCAN+rVV10": 1.12}}]}, "structures": {"about": "Positions in Å of the reacting groups and the atoms that hold them, with the vacuum along +z. The minima and saddles are r²SCAN+rVV10's. The slab is periodic in its plane, so two bonded atoms may be printed a cell apart.", "the path's start": "Ru49 4.04 5.34 12.95; Ru55 1.34 5.26 12.98; Ru57 5.40 7.44 13.76; Ru58 -2.69 3.19 13.75; Ru60 -0.03 3.18 13.76; Ru61 0.02 7.39 13.83; Ru62 2.69 3.20 13.78; Ru63 2.69 7.47 13.73; Ru64 5.34 3.23 13.82; Ru65 2.76 5.33 15.13; O66 3.91 3.69 15.27; O67 1.46 6.93 15.22; Cl68 4.67 6.82 15.95; Cl69 -1.38 3.07 15.73", "the saddle": "Ru49 4.04 5.35 12.95; Ru55 1.35 5.27 12.97; Ru57 5.39 7.45 13.76; Ru58 -2.72 3.20 13.70; Ru60 -0.01 3.14 13.77; Ru61 0.02 7.38 13.83; Ru62 2.70 3.19 13.76; Ru63 2.69 7.47 13.74; Ru64 5.36 3.24 13.82; Ru65 2.74 5.33 15.15; O66 3.91 3.67 15.25; O67 1.46 6.94 15.23; Cl68 4.70 6.75 15.94; Cl69 -0.02 3.73 15.97", "the path's end": "Ru49 4.03 5.35 12.96; Ru55 1.36 5.28 12.96; Ru57 5.40 7.45 13.75; Ru58 -2.72 3.19 13.70; Ru60 -0.01 3.18 13.75; Ru61 0.01 7.39 13.82; Ru62 2.70 3.16 13.76; Ru63 2.69 7.47 13.75; Ru64 5.38 3.24 13.82; Ru65 2.70 5.32 15.22; O66 3.94 3.66 15.24; O67 1.45 6.97 15.24; Cl68 4.59 6.67 15.86; Cl69 0.80 3.97 15.86"}, "notes_on_the_results": {"doubts": ["In r²SCAN+rVV10 this slab is slightly lower with weak magnetic moments, which are probably an artefact of the functional."]}, "run_times": ["search for an adatom's site with the learned potential PET-MAD and D3(BJ), 2 runs (69 atoms): 783 to 979 s each on 16 vCPUs (AMD EPYC).", "r²SCAN+rVV10 relaxation, with the learned potential PET-MAD choosing the steps, 11 runs (64 to 69 atoms): 209 to 2,074 s each on 16 vCPUs (AMD EPYC, AMD EPYC 9755, Intel Xeon, Intel Xeon Platinum 8488C).", "r²SCAN+rVV10 single point, with a search for lower electronic states, 14 runs (64 to 69 atoms): 1,655 to 11,773 s each on 16 vCPUs (AMD EPYC, Intel Xeon, Intel Xeon 6975P-C).", "r²SCAN+rVV10 relaxations of a molecule in the DFT code, from several shapes and spins (5 atoms): 970 s on 8 vCPUs (AMD EPYC).", "search for the step's paths with the learned potential PET-MAD and D3(BJ) (69 atoms): 513 s on 16 vCPUs (AMD EPYC).", "starts for a second search with the learned potential PET-MAD and D3(BJ) (69 atoms): 167 s on 8 vCPUs (Intel Xeon).", "searches for saddles and their ends with a learned potential, and not DFT, 6 runs (69 atoms): 6 to 107 s each on one shared H100.", "single points on a second search's paths with the learned potential PET-MAD and D3(BJ) (69 atoms): 46 s on 4 vCPUs (Intel Xeon).", "r²SCAN+rVV10 search for saddles and their ends in the DFT code, with the learned potential PET-MAD choosing the steps (69 atoms): 4,379 s on 16 vCPUs (AMD EPYC).", "r²SCAN+rVV10 relaxation of a molecule in the DFT code, with the learned potential PET-MAD choosing the steps, 2 runs (5 atoms): 32 to 67 s each on 8 vCPUs (AMD EPYC).", "r²SCAN+rVV10 single point of a molecule in the DFT code, with a search for lower electronic states, 2 runs (5 atoms): 68 to 107 s each on 8 vCPUs (AMD EPYC).", "rev-vdW-DF2 single point of a molecule in the DFT code, with a search for lower electronic states (5 atoms): 54 s on 8 vCPUs (AMD EPYC 9755).", "RPBE single point of a molecule in the DFT code, with a search for lower electronic states (5 atoms): 23 s on 8 vCPUs (AMD EPYC 9755).", "rev-vdW-DF2 single point, with a search for lower electronic states, 2 runs (69 atoms): 436 to 459 s each on 16 vCPUs (Intel Xeon 6975P-C).", "RPBE single point, with a search for lower electronic states, 2 runs (69 atoms): 413 to 441 s each on 16 vCPUs (AMD EPYC, Intel Xeon 6975P-C).", "rev-vdW-DF2 single points on 3 structures in the DFT code, with a search for lower electronic states (69 atoms): 2,007 s on 16 vCPUs (Intel Xeon Platinum 8488C).", "RPBE single points on 3 structures in the DFT code, with a search for lower electronic states (69 atoms): 1,467 s on 16 vCPUs (Intel Xeon 6975P-C).", "r²SCAN+rVV10 force constants by finite differences in the DFT code, 4 runs (64 to 69 atoms): 2,223 to 6,014 s each on 16 vCPUs (Intel Xeon 6975P-C).", "r²SCAN+rVV10 force constants by finite differences in the DFT code (5 atoms): 174 s on 8 vCPUs (Intel Xeon 6975P-C).", "relaxations with a learned potential, and not DFT (69 atoms): 1 s on one shared H100.", "r²SCAN+rVV10 rough relaxation of a proposed saddle across its mode in the DFT code, with the learned potential PET-MAD choosing the steps (69 atoms): 1,366 s on 16 vCPUs (AMD EPYC 9755)."]}